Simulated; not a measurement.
{"material": "amorphous La₂Hf₂O₇", "defect": "interstitial H", "method": "These results are calculated by density functional theory, in the hybrid HSE06 unless a key names another functional. The film is modelled by 6 periodic cells, with no surface, which were chosen from 8 for a low energy and a wide gap. First the learned potential PET-MAD-S 1.6 quenched them from the melt at about 80 K/ps, with springs to keep hot anions from pairing. r²SCAN then aged each by keeping whichever of over 100 local disturbances lowered it, and r²SCAN+rVV10 relaxed it to zero stress. Plain r²SCAN then relaxed its atoms once more. Each site is a random hollow of a cell. The film only relaxes about the defect, and isn't melted or annealed with it, so an impurity that was there during growth may be bonded otherwise. The search can move the defect by a bond or more, and to another place at each charge. Our plane-wave PAW DFT code relaxed each charge at fixed volume and spin, first in r²SCAN (500 eV) from distorted starts and from the neighbouring charges' structures, and then in HSE06 (450 eV) from the best of those, at Γ. Spin–orbit coupling and zero-point motion are left out. Charged cells have Kumagai and Oba's correction, and vertical levels that of Gake et al., both in our own code, with the film's dielectric constants from perturbation theory in r²SCAN, at Γ in one to three of its cells.", "known_error": "In our tests, mostly on vacancies, H and main-group guests in oxides and nitrides, a site's thermodynamic level in HSE06 moved by 0.05 eV in VASP at the same structures (root mean square), by 0.2 in a cell four times as large, and by 0.2 with 60% more starts, which moved a mean of six sites by 0.1. Most hardly moved, and a few by 1 eV or more. Those starts moved HSE06's vertical levels by 0.4 eV, and formation energies in both HSE06 and r²SCAN by 0.2, apart from two sites in Si₃N₄. Where we compared them, HSE06's gaps of such cells lay from about 1.5 eV under measured ones (SiO₂ and AlN) to about 1 over (Nb₂O₅), so whether a level near an edge is in a real film's gap isn't settled.", "check_against_measurements": "In HSE06, eleven vertical levels in amorphous oxides were 0.9 eV from measured absorption, photoemission and detrapping energies (root mean square), which misses our bar of 0.6, though an absorption also has the attraction that these leave out. The error in a change was 1.2 eV, against 2.1 for predicting none. HSE06's thermodynamic levels in two silicate glasses failed against redox potentials in melts: under 80% of pairs were in order, and changes were worse than predicting none. A melt compensates each charge and these cells don't, and the errors follow the defect's charge, by about 1 eV for each unit.", "definitions": "A level is the Fermi level at which two relaxed charges are equal in energy, whatever barrier lies between them. A vertical level keeps the atoms of its first charge, and has no attraction between electron and hole. Each method's edges are its own highest filled and lowest empty levels of the same cell with nothing added. They can be tail states, and they and the film's own traps can lie on the miscoordinated atoms that a fast quench leaves. U is the level at which a charge gains an electron less that at which it loses one. It is given only at sites where every carrier is on or beside the defect, so its mean needn't be the difference of the mean levels. A carrier counts as spread if under about half of it lies in a sphere of 15 atoms' volume. So small a cell can't hold a shallow, hydrogen-like state. A state with no unpaired electron is spin-restricted. Each method has its own state of each charge, which is the lowest that it found, except that one with a spread carrier has to be 0.7 eV lower to count, and one with a carrier trapped elsewhere 0.5 eV. Charges that weren't tried can be lower, as the film itself can trap further carriers. A bond is any contact within 0.45 Å of the covalent radii's sum that no third atom bridges at over 80°. Formation energies have the Fermi level at the method's own valence edge, and exchange atoms with H₂ molecules. They leave out what the glass itself gained, where undoing the defect shows a gain. An atom's spin or share is that in its Voronoi cell.", "charges_tried": ["+1", "0", "−1"], "site": "2 of 6", "place_angstrom": [9.04, 4.11, 4.86], "the_host_cells_atoms_by_number_of_bonds_in_r2scan": {"Hf": {"5": 1, "6": 17, "7": 2}, "La": {"6": 1, "7": 10, "8": 9}, "O": {"3": 13, "4": 55, "5": 2}}, "structure_before_relaxing_made_from_the_r2scan_host": {"lattice_angstrom": [[11.857, -0.414, -0.099], [-0.416, 11.596, -0.217], [-0.102, -0.222, 11.508]], "positions_angstrom": {"Hf1": [1.47, 8.93, 4.31], "Hf2": [7.55, 11.41, 9.26], "Hf3": [2.29, 0.39, 5.08], "Hf4": [8.25, 9.56, 6.83], "Hf5": [4.91, 8.23, 5.99], "Hf6": [11.11, 3.63, 7.07], "Hf7": [2.68, 2.45, 7.59], "Hf8": [8.72, 3.78, 10.34], "Hf9": [5.84, 8.78, 2.05], "Hf10": [3.91, 6.33, 3.32], "Hf11": [2.47, 0.66, 10.66], "Hf12": [2.04, 5.89, 6.21], "Hf13": [1.35, 3.38, 4.1], "Hf14": [3.97, 5.89, 11.33], "Hf15": [1.48, 6.65, 9.42], "Hf16": [10.89, 9.5, 9.53], "Hf17": [10.26, 7.0, 11.41], "Hf18": [7.69, -0.51, 4.3], "Hf19": [4.22, 3.43, 1.7], "Hf20": [9.77, 8.72, 3.21], "La21": [5.21, -0.06, 6.84], "La22": [10.74, 7.18, 7.08], "La23": [10.96, 1.38, 10.07], "La24": [7.7, 6.03, 5.31], "La25": [7.95, 2.4, 7.23], "La26": [4.32, 0.1, 2.28], "La27": [1.73, 8.95, 0.97], "La28": [7.31, 5.66, 1.47], "La29": [10.96, 5.64, 3.89], "La30": [11.07, 0.12, 6.3], "La31": [4.85, 9.31, 10.22], "La32": [5.19, 2.8, 4.82], "La33": [0.51, 0.69, 2.02], "La34": [8.5, 10.74, 0.86], "La35": [9.25, 2.46, 13.62], "La36": [2.11, 9.68, 7.72], "La37": [7.42, 7.18, 9.24], "La38": [0.96, 4.46, 0.63], "La39": [5.74, 2.06, 10.44], "La40": [5.1, 4.9, 7.87], "O41": [9.47, 7.31, 1.72], "O42": [0.18, 6.56, 11.34], "O43": [2.83, 4.45, 7.37], "O44": [2.36, 5.15, 4.14], "O45": [7.68, 3.36, 12.08], "O46": [3.18, 9.29, 5.47], "O47": [6.01, 6.85, 7.01], "O48": [8.44, 7.58, 7.09], "O49": [0.46, 4.56, 5.57], "O50": [6.06, 12.42, 8.31], "O51": [9.37, 10.76, 10.06], "O52": [0.77, 7.41, 5.57], "O53": [10.29, 9.56, 7.52], "O54": [0.75, -0.14, 9.64], "O55": [4.74, 2.51, 7.17], "O56": [2.75, 0.4, 7.08], "O57": [2.85, 7.63, 10.77], "O58": [10.05, 2.2, 6.11], "O59": [8.96, -0.02, 7.62], "O60": [8.43, 0.64, 2.88], "O61": [0.64, 10.4, 5.58], "O62": [9.88, 5.11, 6.14], "O63": [6.47, 9.71, 5.75], "O64": [8.68, 4.9, 3.2], "O65": [0.57, 1.38, 4.38], "O66": [9.73, 7.69, 9.58], "O67": [5.12, 4.34, 0.11], "O68": [0.5, 8.48, 9.04], "O69": [8.51, 1.71, 10.03], "O70": [-0.65, 9.48, 0.07], "O71": [7.18, 9.48, 8.64], "O72": [-0.2, 3.97, 2.82], "O73": [-0.09, 8.36, 3.09], "O74": [9.03, 10.28, 4.98], "O75": [2.38, 5.06, 10.33], "O76": [3.85, 6.52, 5.47], "O77": [6.32, 11.29, 10.86], "O78": [8.59, 5.75, 10.93], "O79": [9.68, 7.43, 4.75], "O80": [12.14, 5.31, 7.94], "O81": [10.36, 10.38, 2.35], "O82": [3.57, -0.82, 9.81], "O83": [5.65, 10.54, 3.06], "O84": [0.52, 2.46, 7.78], "O85": [4.5, 9.31, 7.7], "O86": [6.87, 8.73, 0.28], "O87": [2.62, 2.49, 5.44], "O88": [9.87, 3.48, 8.65], "O89": [2.58, 7.15, 7.83], "O90": [4.27, 9.59, 1.01], "O91": [10.33, 0.79, 12.39], "O92": [1.82, 11.26, 0.56], "O93": [6.94, 0.99, 5.46], "O94": [1.8, 10.71, 3.19], "O95": [10.45, 3.43, 11.41], "O96": [7.0, 3.92, 9.13], "O97": [7.82, 9.27, 2.79], "O98": [5.08, 6.91, 1.48], "O99": [4.06, 1.74, 0.41], "O100": [5.15, 4.68, 3.15], "O101": [6.73, 4.14, 6.11], "O102": [5.57, 7.63, 3.92], "O103": [2.45, 2.71, 2.51], "O104": [5.44, 2.16, 2.59], "O105": [2.64, 7.91, 2.95], "O106": [3.31, 2.07, 9.43], "O107": [3.05, 5.3, 1.53], "O108": [5.27, 6.45, 9.89], "O109": [12.99, 1.82, -0.18], "O110": [3.8, 12.15, 4.46], "H111": [9.04, 4.11, 4.86]}}, "gap_in_hse06_ev": 5.18, "gap_in_r2scan_ev": 4.05, "levels": [{"charges": "+1/0", "above_valence_edge_in_hse06_ev": 4.26, "below_conduction_edge_in_hse06_ev": 0.93, "above_valence_edge_in_r2scan_ev": 3.43, "notes_on_hse06": ["Here a carrier lies mainly on the film's atoms beyond the defect's first neighbours at charge 0, in a trap that the film has anyway or that the defect made."]}, {"charges": "0/−1", "above_valence_edge_in_hse06_ev": 3.4, "below_conduction_edge_in_hse06_ev": 1.78, "above_valence_edge_in_r2scan_ev": 2.58, "notes_on_hse06": ["Here a carrier lies mainly on the film's atoms beyond the defect's first neighbours at charge 0, in a trap that the film has anyway or that the defect made."]}, {"charges": "+1/−1", "above_valence_edge_in_hse06_ev": 3.83, "below_conduction_edge_in_hse06_ev": 1.35, "above_valence_edge_in_r2scan_ev": 3.0}], "vertical_levels": [{"from_charge": "−1", "to_charge": "0", "above_valence_edge_in_hse06_ev": 0.3, "below_conduction_edge_in_hse06_ev": 4.88}], "states_in_hse06": [{"charge": "+1", "unpaired_electrons": 0, "carriers": "on or beside the defect", "lowest_of_the_charges_tried_at_fermi_levels": "below 3.83 eV", "formation_energy_in_hse06_ev": -3.3, "formation_energy_in_r2scan_ev": -2.46, "correction_included_in_hse06_ev": 0.09, "bonds_of_the_added_H": "O at 0.97 Å", "unpaired_electrons_tried_in_either_method": [0], "starts": {"HSE06": 1, "r²SCAN": 26}, "largest_force_ev_per_angstrom": 0.04, "relaxed_positions_of_atoms_that_moved_over_0.15_angstrom": {"La39": [5.64, 2.03, 10.32], "O60": [8.24, 0.75, 2.81], "O103": [2.69, 2.59, 2.7], "O104": [5.69, 2.1, 2.59], "H111": [6.59, 1.72, 2.53]}}, {"charge": "0", "unpaired_electrons": 1, "carriers": "some trapped elsewhere in the film", "formation_energy_in_hse06_ev": 0.96, "formation_energy_in_r2scan_ev": 0.96, "bonds_of_the_added_H": "O at 0.97 Å", "atoms_with_most_spin": [{"atom": "La29", "spin": 0.26, "from_the_added_atom_angstrom": 6.1, "bonds": "O at 2.37, O at 2.47, O at 2.53, O at 2.64, O at 2.67, O at 2.68, O at 3.04, O at 3.06 Å"}, {"atom": "La38", "spin": 0.17, "from_the_added_atom_angstrom": 6.7, "bonds": "O at 2.35, O at 2.44, O at 2.45, O at 2.46, O at 2.52, O at 2.56 Å"}, {"atom": "Hf17", "spin": 0.14, "from_the_added_atom_angstrom": 7.1, "bonds": "O at 2.00, O at 2.04, O at 2.05, O at 2.05, O at 2.13 Å"}], "other_minima": [{"uncorrected_energy_over_this_in_hse06_ev": 0.92, "unpaired_electrons": 1, "carriers": "on or beside the defect"}], "unpaired_electrons_tried_in_either_method": [1], "starts": {"HSE06": 3, "r²SCAN": 25}, "largest_force_ev_per_angstrom": 0.018, "relaxed_positions_of_atoms_that_moved_over_0.15_angstrom": {"La29": [11.06, 5.74, 3.66], "La32": [5.06, 2.82, 4.9], "La38": [0.87, 4.6, 0.57], "La39": [5.63, 2.03, 10.31], "O42": [0.17, 6.5, 11.03], "O60": [8.24, 0.75, 2.81], "O62": [9.76, 5.09, 6.35], "O72": [-0.09, 3.79, 2.76], "O103": [2.74, 2.56, 2.76], "O104": [5.7, 2.11, 2.58], "H111": [6.59, 1.73, 2.52]}}, {"charge": "−1", "unpaired_electrons": 0, "lowest_of_the_charges_tried_at_fermi_levels": "above 3.83 eV", "formation_energy_in_hse06_ev": 4.36, "formation_energy_in_r2scan_ev": 3.55, "correction_included_in_hse06_ev": 0.06, "bonds_of_the_added_H": "La at 2.28, La at 2.33, La at 2.36 Å", "other_minima": [{"uncorrected_energy_over_this_in_hse06_ev": 0.1, "unpaired_electrons": 0}], "unpaired_electrons_tried_in_either_method": [0], "starts": {"HSE06": 2, "r²SCAN": 20}, "largest_force_ev_per_angstrom": 0.013, "relaxed_positions_of_atoms_that_moved_over_0.15_angstrom": {"La28": [7.43, 5.82, 1.44], "La34": [8.32, 10.95, 0.96], "La39": [6.12, 1.97, 10.9], "O45": [7.72, 3.54, 12.05], "O60": [8.75, 0.69, 3.25], "O77": [6.31, 11.1, 10.76], "O83": [5.9, 10.76, 2.74], "O102": [5.47, 7.75, 3.92], "O106": [3.12, 2.09, 9.41], "H111": [7.68, 1.37, 1.07]}}]}